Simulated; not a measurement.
{"formula": "BaNpTiO6", "space_group": "P-31c", "property": "electric field gradients and quadrupole couplings", "method": {"name": "r²SCAN+U (U = 1 eV on Np and 1.4 eV on Ti)", "program": "dft", "known_error": "In our tests on 74 crystals, none a known magnet or with a U, 83 quadrupole couplings lay typically 10% from the measured ones, but small ones can be far off, and in four salts with nearly degenerate d orbitals Fe's Mössbauer splittings were mostly 1.6 to 3 times too large."}, "notes": ["The gradients are for atoms at rest. Vzz is the tensor's principal value of largest size. A coupling is the size of eQVzz/h, for the isotope's tabulated quadrupole moment Q (Stone, IAEA, INDC(NDS)-0833, 2021).", "Spin–orbit coupling is left out, which can move the gradients at and beside Np. In our tests it moved some heavy elements' by next to nothing, and Bi's in Bi₂Se₃ by over half.", "The gradients are those of the magnetic state, whose order, uneven filling of the orbitals or slight distortion can give a site a gradient or an asymmetry that the structure's symmetry forbids. Where it makes a site's atoms differ, the largest is given. An NQR line leaves out the hyperfine field of that order, which would split it.", "The remaining notes are on the crystal's structure and ground state.", "The ground state's moments on neptunium are the spins alone, without the orbital moments that spin–orbit coupling brings. The real moments on neptunium, and their order, may be quite different, or they may vanish.", "With spin–orbit coupling a gap in r²SCAN+U is usually too narrow, so it needn't be nearer the real one than the gap without.", "r²SCAN+U can choose the wrong magnetic order, or give one to a crystal that really has none."], "caution": "Some of these results are doubtful; see the notes after them.", "values": {"sites": {"Ba": {"Vzz_1e21_V_per_m2": -8.32, "asymmetry": 0.0, "isotope": "137Ba", "quadrupole_coupling_size_MHz": 47.5, "highest_NQR_line_MHz": 23.7}, "Np": {"Vzz_1e21_V_per_m2": null}, "Ti": {"Vzz_1e21_V_per_m2": -0.031, "asymmetry": 0.0, "Vzz_axis": "along c", "isotope": "49Ti", "quadrupole_coupling_size_MHz": 0.187, "highest_NQR_line_MHz": 0.04}, "O": {"Vzz_1e21_V_per_m2": 2.03, "asymmetry": 0.95, "isotope": "17O", "quadrupole_coupling_size_MHz": 1.26, "highest_NQR_line_MHz": 0.336}}}, "structure": {"cell": {"a": 5.439, "c": 11.34}, "sites": [["Ba", "2b", 0, 0, 0], ["Np", "2c", "1/3", "2/3", 0.25], ["Ti", "2d", "2/3", "1/3", 0.25], ["O", "12i", 0.0118, 0.3874, 0.6538]], "relaxed_in": "r²SCAN+U (U = 1 eV on Np and 1.4 eV on Ti)", "starting_structure": "a calculated one from the Alexandria database"}, "ground_state": {"method": "r²SCAN+U", "program": "dft", "energy_above_hull_meV_per_atom": 49, "magnetic_order": "ferromagnetic", "kind_of_order_is_decided_in_this_method": false}, "notes_on_the_results": {"notes": ["In 10²¹ V/m², Vzz comes out as +36.3 (asymmetry 0.00) at Np. That isn't given as a value, since the f shell may be partly filled, and this calculation can't be relied on for which of its orbitals are filled.", "Where the asymmetry is near 1, Vzz's sign and axis say little.", "The remaining notes are on the crystal's structure and ground state.", "The magnetic order is undecided, since the lowest states are too close to rank with confidence.", "The gap depends on the order: in r²SCAN+U and on the same k-points, another state, with opposed spins and no net moment, has a gap that is 0.13 eV wider.", "The electrons with a U may settle in several states, and this is the lowest that a search found in this cell."]}, "run_times": {"this_property": ["r²SCAN+U single point with electric field gradients (18 atoms, 192 k-points, spin-polarised): 14 s on 16 vCPUs (AMD EPYC)."]}}